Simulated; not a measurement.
{"formula": "C21H13BF2N2S", "space_group": "P-1", "property": "electric field gradients and quadrupole couplings", "method": {"name": "r²SCAN+rVV10", "program": "dft", "known_error": "In our tests on 74 crystals, 83 quadrupole couplings of various elements lay typically 10% from the measured ones, and within 25% four times in five, though small ones can be far off."}, "notes": ["The gradients are for atoms at rest. Vzz is the tensor's principal value of largest size. A coupling is the size of eQVzz/h, for the isotope's tabulated quadrupole moment Q (Stone, IAEA, INDC(NDS)-0833, 2021). A site's number counts its element's sites in the structure's order.", "Our tests had no ²H, and no ¹⁴N in a molecule. Where water or a CH₃, NH₃ or NH₄ group turns, a measured coupling is an average, and can be far smaller."], "caution": "Some of these results are doubtful; see the notes after them.", "values": {"sites": {"C1": {"Vzz_1e21_V_per_m2": 2.3, "asymmetry": 0.22}, "C2": {"Vzz_1e21_V_per_m2": -2.7, "asymmetry": 0.37}, "C3": {"Vzz_1e21_V_per_m2": -2.04, "asymmetry": 0.62}, "C4": {"Vzz_1e21_V_per_m2": 3.6, "asymmetry": 0.07}, "C5": {"Vzz_1e21_V_per_m2": -1.86, "asymmetry": 0.49}, "C6": {"Vzz_1e21_V_per_m2": 2.44, "asymmetry": 0.31}, "C7": {"Vzz_1e21_V_per_m2": 1.4, "asymmetry": 0.58}, "C8": {"Vzz_1e21_V_per_m2": -1.95, "asymmetry": 0.22}, "C9": {"Vzz_1e21_V_per_m2": 2.01, "asymmetry": 0.52}, "C10": {"Vzz_1e21_V_per_m2": 2.75, "asymmetry": 0.16}, "C11": {"Vzz_1e21_V_per_m2": 2.25, "asymmetry": 0.28}, "C12": {"Vzz_1e21_V_per_m2": 2.25, "asymmetry": 0.67}, "C13": {"Vzz_1e21_V_per_m2": 1.95, "asymmetry": 0.24}, "C14": {"Vzz_1e21_V_per_m2": 2.89, "asymmetry": 0.22}, "C15": {"Vzz_1e21_V_per_m2": 2.99, "asymmetry": 0.04}, "C16": {"Vzz_1e21_V_per_m2": 3.01, "asymmetry": 0.22}, "C17": {"Vzz_1e21_V_per_m2": -2.75, "asymmetry": 0.75}, "C18": {"Vzz_1e21_V_per_m2": 2.85, "asymmetry": 0.17}, "C19": {"Vzz_1e21_V_per_m2": 3.19, "asymmetry": 0.05}, "C20": {"Vzz_1e21_V_per_m2": 2.82, "asymmetry": 0.23}, "C21": {"Vzz_1e21_V_per_m2": 3.04, "asymmetry": 0.13}, "H1": {"Vzz_1e21_V_per_m2": 2.99, "asymmetry": 0.05, "isotope": "2H", "quadrupole_coupling_size_MHz": 0.206, "highest_NQR_line_MHz": 0.157}, "H2": {"Vzz_1e21_V_per_m2": 2.88, "asymmetry": 0.06, "isotope": "2H", "quadrupole_coupling_size_MHz": 0.199, "highest_NQR_line_MHz": 0.152}, "H3": {"Vzz_1e21_V_per_m2": 2.86, "asymmetry": 0.07, "isotope": "2H", "quadrupole_coupling_size_MHz": 0.198, "highest_NQR_line_MHz": 0.152}, "H4": {"Vzz_1e21_V_per_m2": 2.89, "asymmetry": 0.06, "isotope": "2H", "quadrupole_coupling_size_MHz": 0.2, "highest_NQR_line_MHz": 0.153}, "H5": {"Vzz_1e21_V_per_m2": 3.02, "asymmetry": 0.06, "isotope": "2H", "quadrupole_coupling_size_MHz": 0.209, "highest_NQR_line_MHz": 0.159}, "H6": {"Vzz_1e21_V_per_m2": 2.94, "asymmetry": 0.05, "isotope": "2H", "quadrupole_coupling_size_MHz": 0.203, "highest_NQR_line_MHz": 0.155}, "H7": {"Vzz_1e21_V_per_m2": 2.85, "asymmetry": 0.07, "isotope": "2H", "quadrupole_coupling_size_MHz": 0.197, "highest_NQR_line_MHz": 0.151}, "H8": {"Vzz_1e21_V_per_m2": 2.9, "asymmetry": 0.06, "isotope": "2H", "quadrupole_coupling_size_MHz": 0.2, "highest_NQR_line_MHz": 0.153}, "H9": {"Vzz_1e21_V_per_m2": 2.81, "asymmetry": 0.06, "isotope": "2H", "quadrupole_coupling_size_MHz": 0.194, "highest_NQR_line_MHz": 0.149}, "H10": {"Vzz_1e21_V_per_m2": 2.88, "asymmetry": 0.06, "isotope": "2H", "quadrupole_coupling_size_MHz": 0.199, "highest_NQR_line_MHz": 0.152}, "H11": {"Vzz_1e21_V_per_m2": 2.85, "asymmetry": 0.07, "isotope": "2H", "quadrupole_coupling_size_MHz": 0.197, "highest_NQR_line_MHz": 0.151}, "H12": {"Vzz_1e21_V_per_m2": 2.88, "asymmetry": 0.06, "isotope": "2H", "quadrupole_coupling_size_MHz": 0.199, "highest_NQR_line_MHz": 0.152}, "H13": {"Vzz_1e21_V_per_m2": 2.88, "asymmetry": 0.06, "isotope": "2H", "quadrupole_coupling_size_MHz": 0.199, "highest_NQR_line_MHz": 0.152}, "B": {"Vzz_1e21_V_per_m2": -0.25, "asymmetry": 0.87, "Vzz_axis": "at 77° to its shortest bond (to F)", "isotope": "11B", "quadrupole_coupling_size_MHz": 0.249, "highest_NQR_line_MHz": 0.139}, "N1": {"Vzz_1e21_V_per_m2": 4.9, "asymmetry": 0.66, "isotope": "14N", "quadrupole_coupling_size_MHz": 2.42, "highest_NQR_line_MHz": 2.22}, "N2": {"Vzz_1e21_V_per_m2": 3.88, "asymmetry": 0.4, "isotope": "14N", "quadrupole_coupling_size_MHz": 1.92, "highest_NQR_line_MHz": 1.63}, "S": {"Vzz_1e21_V_per_m2": 18.7, "asymmetry": 0.99, "isotope": "33S", "quadrupole_coupling_size_MHz": 31.4, "highest_NQR_line_MHz": 18.1}, "F1": {"Vzz_1e21_V_per_m2": 14.7, "asymmetry": 0.14}, "F2": {"Vzz_1e21_V_per_m2": 14.8, "asymmetry": 0.05}}}, "structure": {"cell": {"a": 7.876, "b": 10.522, "c": 11.002, "alpha": 109.66, "beta": 109.93, "gamma": 88.89}, "sites": [["C", "2i", 0.0312, 0.3014, 0.1009], ["C", "2i", 0.0324, 0.1942, 0.9858], ["C", "2i", 0.0438, 0.1528, 0.3959], ["C", "2i", 0.0649, 0.252, 0.5236], ["C", "2i", 0.0614, 0.75, 0.4127], ["C", "2i", 0.069, 0.6647, 0.2848], ["C", "2i", 0.0843, 0.0044, 0.2084], ["C", "2i", 0.0842, 0.0302, 0.7845], ["C", "2i", 0.1148, 0.9088, 0.0914], ["C", "2i", 0.1182, 0.6963, 0.8582], ["C", "2i", 0.1648, 0.1206, 0.3226], ["C", "2i", 0.2146, 0.3623, 0.5895], ["C", "2i", 0.2248, 0.7104, 0.2732], ["C", "2i", 0.2321, 0.4446, 0.5165], ["C", "2i", 0.2631, 0.7984, 0.9317], ["C", "2i", 0.2631, 0.9038, 0.0486], ["C", "2i", 0.3112, 0.821, 0.3941], ["C", "2i", 0.3318, 0.393, 0.7263], ["C", "2i", 0.3595, 0.5579, 0.5804], ["C", "2i", 0.4608, 0.5055, 0.7889], ["C", "2i", 0.4735, 0.5889, 0.7169], ["H", "2i", 0.0313, 0.418, 0.7901], ["H", "2i", 0.1224, 0.6148, 0.7677], ["H", "2i", 0.1433, 0.3813, 0.1583], ["H", "2i", 0.1412, 0.4213, 0.4107], ["H", "2i", 0.271, 0.6719, 0.1872], ["H", "2i", 0.2964, 0.175, 0.354], ["H", "2i", 0.322, 0.3273, 0.7817], ["H", "2i", 0.376, 0.7958, 0.8964], ["H", "2i", 0.3769, 0.9818, 0.1073], ["H", "2i", 0.3695, 0.6222, 0.5236], ["H", "2i", 0.4376, 0.8815, 0.4235], ["H", "2i", 0.4302, 0.3206, 0.2335], ["H", "2i", 0.4494, 0.4712, 0.1047], ["B", "2i", 0.2771, 0.9387, 0.6297], ["N", "2i", 0.1098, 0.9432, 0.6731], ["N", "2i", 0.213, 0.8457, 0.477], ["S", "2i", 0.2089, 0.1724, 0.9175], ["F", "2i", 0.3411, 0.069, 0.6493], ["F", "2i", 0.4158, 0.8819, 0.7077]], "relaxed_in": "r²SCAN+rVV10", "starting_structure": "a measured one from the Crystallography Open Database"}, "ground_state": {"method": "r²SCAN+rVV10", "program": "dft", "energy_above_hull_meV_per_atom": 197, "magnetic_order": "none"}, "notes_on_the_results": {"notes": ["By Löwdin's projections, B's p orbital along the axis of Vzz holds 0.64 electrons, and the two across it 0.53 each on average. These counts move charge from anions to cations, so they compare only between sites with like neighbours, and to about 0.03 electron. In our tests an imbalance of under 0.2 electron followed the gradient poorly.", "Where the asymmetry is near 1, Vzz's sign and axis say little.", "The remaining notes are on the crystal's structure and ground state.", "Its volume ends 6% smaller than in the measured structure from which it began. The calculation leaves out thermal and zero-point expansion.", "In our tests on crystals of molecules, so narrow a gap in r²SCAN+rVV10 was typically 25 to 40% narrower than HSE06's, which may itself be too narrow."]}, "run_times": {"this_property": ["r²SCAN+rVV10 single point with electric field gradients (80 atoms, 60 k-points): 31 s on 16 vCPUs (AMD EPYC).", "r²SCAN+rVV10 single point (80 atoms, 60 k-points): 56 s on 16 vCPUs (AMD EPYC).", "Together these used 23 vCPU-minutes."]}}